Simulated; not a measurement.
{"formula": "YMg0.5Au0.5", "space_group": "Pm-3m", "property": "random alloy", "of": {"alloy": "YMg1-xAux", "x": 0.5}, "method": {"name": "r²SCAN on a special quasirandom cell of 60 atoms, at 0 K and without the entropy of mixing", "program": "The DFT code, and icet 4.0 for the arrangement", "known_error": "We have no test on such alloys, and in our tests on eight alloys of two metals, the mixing energy missed the measured or fitted one by 17 meV per atom on average, and by 48 in Cu–Au."}, "notes": ["Neither end member was found to have moments, and the cell was calculated without spin.", "The distances are means over each shared site's 8 nearest atoms.", "The formation energy is relative to hcp Y (ferromagnetic in r²SCAN, unlike the real metal; the moments lower that metal by about 40 meV per Y atom), fcc Au and hcp Mg."], "values": {"mixing_energy_meV_per_atom": 5.8, "interaction_parameter_eV_per_shared_site": 0.046, "formation_energy_eV_per_atom": -0.508, "density_g_per_cm3": 6.63, "volume_Å3_per_atom": 24.98, "volume_above_vegards_law_percent": -1.4, "mean_nearest_neighbour_distances_Å": {"Y–Mg": 3.25, "Y–Au": 3.15}}, "structure": {"cell": {"a": 3.683}, "sites": [["Y", "1a", 0, 0, 0], [{"Mg": 0.5, "Au": 0.5}, "1b", 0.5, 0.5, 0.5]], "relaxed_in": "r²SCAN", "starting_structure": "one between the relaxed YMg and YAu, both begun in the structure of YMg, which is a measured one from the Crystallography Open Database"}, "ground_state": {"method": "r²SCAN", "program": "dft", "energy_above_hull_meV_per_atom": 62}, "notes_on_the_results": {"notes": ["Among measured and predicted phases the hull is of Y2Au (Pnma), YMgAu (P-62m) and YMg (Pm-3m), and lies 56 meV per atom below the end members in this structure, from which the mixing energy is taken.", "The mixing energy takes the end members on their usual meshes, and would be 6.3 meV per atom with them on the cell's own k-points. In our tests on small cells of metals, the k-points left errors of up to 4 meV per atom in the mixing energy.", "The structure is the supercell's average, in YMg's symmetry, and the atoms lie up to 0.39 Å from its sites. A learned potential took the relaxation's first steps, and DFT finished it."]}, "run_times": {"this_property": ["r²SCAN single point, 9 runs: from 2 s (2 atoms, 11×11×11 k-mesh, light settings) to 5 s (4 atoms, 512 k-points, spin-polarised, light settings) on 4 vCPUs (AMD EPYC), summing to 30 s.", "r²SCAN relaxation, 2 runs (2 atoms): 3 s (13×13×13 k-mesh, 2 steps) and 5 s (4,000 k-points, 4 steps) on 4 vCPUs (AMD EPYC).", "r²SCAN single point with band energies (2 atoms, 864 k-points, bands at 140 k-points): 3 s on 4 vCPUs (AMD EPYC).", "The learned potential PET-MAD, first guess at the structure, which DFT may not use (2 atoms): 17 s on 4 vCPUs (AMD EPYC).", "r²SCAN single point, 12 runs: from 4 s (2 atoms, 256 k-points, spin-polarised) to 30 s (2 atoms, 2,160 k-points) on 4 vCPUs (AMD EPYC), summing to 2.0 min.", "r²SCAN single point (60 atoms, 72 k-points): 2.8 min on 16 vCPUs (AMD EPYC).", "r²SCAN relaxation, 2 runs (2 atoms): 7 s (2,048 k-points, 4 steps) and 9 s (4,394 k-points, 2 steps) on 4 vCPUs (AMD EPYC).", "r²SCAN relaxation (60 atoms, 36 k-points, 7 steps): 5.1 min on 16 vCPUs (AMD EPYC).", "r²SCAN single point with band energies (2 atoms, 11×11×11 k-mesh, bands at 176 k-points): 7 s on 4 vCPUs (AMD EPYC).", "The learned potential PET-MAD, relaxations of the shaken end members, with the choice of their supercell (60 atoms): 57 s on 4 vCPUs (AMD EPYC).", "icet and the learned potential PET-MAD, search for a special quasirandom structure, and its relaxation to start DFT from (60 atoms): 32 s on 4 vCPUs (AMD EPYC).", "Together these used 2.4 vCPU-hours.", "Its runs, timed or not, include those on its pure end members."]}}